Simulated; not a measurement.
{"formula": "Sm3TiSb5", "space_group": "P6_3/mcm", "property": "plasma frequency and Fermi velocity", "method": {"name": "r²SCAN+rVV10", "program": "Our DFT code and BoltzTraP2 26.3.1", "known_error": "In our tests on 28 metals, its plasma frequencies missed the measured ones by 13% in the median and were mostly too high, most of all in the magnets Fe and FeSn, at 1.7 and 2.6 times the measured."}, "notes": ["BoltzTraP2 interpolated the bands from 264 irreducible k-points. The sums over the Fermi surface are at 300 K, without spin–orbit coupling. The plasma frequency is Drude's, unscreened. All electrons are taken to have one mean free path λ, which isn't calculated. Correlations that make electrons heavier are left out.", "The remaining notes are on the crystal's structure and ground state.", "Sm is calculated as trivalent, with its 4f electrons held in the core, so their moment and levels are left out. Its PAW file is pslibrary's, regenerated with an added f projector that was set by agreement with VASP.", "The ground state's values with spin–orbit coupling are our DFT code's without it, plus the changes that VASP finds in r²SCAN, since our DFT code can't add it with our PAW files that hold 4f electrons in the core."], "structure": {"cell": {"a": 9.327, "c": 6.162}, "sites": [["Sm", "6g", 0.3821, 0, 0.25], ["Ti", "2b", 0, 0, 0], ["Sb", "4d", "1/3", "2/3", 0], ["Sb", "6g", 0.7447, 0, 0.25]], "relaxed_in": "r²SCAN+rVV10", "starting_structure": "a measured one from the Crystallography Open Database"}, "values": {"plasma_frequency_eV": 3.28, "rms_fermi_velocity_1e5_m_per_s": 5.42, "resistivity_times_mean_free_path_1e-16_ohm_m2": 30.0, "lowest_plasma_frequency_eV": 2.09, "highest_plasma_frequency_eV": 4.85, "resistivity_times_mean_free_path_along_best_axis_1e-16_ohm_m2": 16.3, "resistivity_times_mean_free_path_along_worst_axis_1e-16_ohm_m2": 51.7}, "ground_state": {"method": "r²SCAN+rVV10", "program": "our DFT code", "energy_above_hull_meV_per_atom": 44, "magnetic_order_without_4f_moments": "none"}, "notes_on_the_results": {"notes": ["The plasma frequency is 2.09 eV in the ab plane and 4.85 along c, with a root mean square of 3.28. On their own k-mesh, these sums have 0.36 states per eV and atom at the Fermi level.", "The resistivity times λ is 51.7 × 10⁻¹⁶ Ω m² in the ab plane and 16.3 along c, with a harmonic mean of 30.0."]}, "run_times": {"this_property": ["Our DFT code, r²SCAN+rVV10 single point with band energies, 7 runs (18 atoms, 175 k-points): from 12 s (bands at 25 k-points) to 58 s (bands at 320 k-points) on 16 vCPUs (AMD EPYC), summing to 4.2 min.", "BoltzTraP2, band interpolation and Boltzmann transport, 4 runs (18 atoms, 5 bands): from 4 s (25 irreducible k-points) to 5 s (264 irreducible k-points) on 4 vCPUs (AMD EPYC), summing to 18 s.", "Together these used 69 vCPU-minutes."]}}